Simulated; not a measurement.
{"formula": "MnS", "space_group": "Fm-3m", "property": "the elastic constants, and the bulk, shear and Young's moduli", "method": {"name": "small strains, starting from the crystal as relaxed in r²SCAN", "program": "VASP 6.6.1", "run_in": "r²SCAN", "as_run": ["VASP strained the relaxed crystal, in r²SCAN."], "in_general": "The cell is strained slightly along each independent direction, its atoms are relaxed, and the elastic constants are read from the stresses, in the ground state's own method and magnetic order. The moduli are Hill's means for a dense polycrystal at 0 K. They say how a perfect crystal gives at first, and nothing of when it yields or breaks. Our DFT code, VASP or ABINIT gives the forces and stresses, and our own scripts fit the constants to them. Outside our DFT code they also relax the atoms, and they correct VASP's stress for its cutoff."}, "notes": ["VASP strained the relaxed crystal, in r²SCAN."], "structure": {"cell": {"a": 5.168}, "sites": [["Mn", "4a", 0, 0, 0], ["S", "4b", 0.5, 0.5, 0.5]], "relaxed_in": "r²SCAN", "starting_structure": "a measured one from the Crystallography Open Database"}, "values": {"bulk_modulus_in_GPa": 84, "shear_modulus_in_GPa": 48, "Young's_modulus_in_GPa": 121}, "notes_on_the_results": {"notes": ["Elastic constants in GPa (atoms relaxed under strains of about 1%, averaged over magnetic domains): C₁₁ = 151, C₁₂ = 51.2, C₄₄ = 46.7.", "A polycrystal, by Hill's mean: bulk modulus 84.5 GPa, shear modulus 48.0 GPa, Young's modulus 121 GPa, Poisson's ratio 0.26."]}, "run_times": {"this_calculation": ["The learned potential PET-OMat, finite-difference Hessian to precondition DFT's relaxation, 5 runs (4 atoms): 1 s each on 4 vCPUs (Intel Xeon), summing to 5 s.", "VASP, r²SCAN relaxation in a fixed cell for the elastic constants, 5 runs (4 atoms, 256 k-points, spin-polarised, 1 step): 51 s to 2.1 min each on 16 vCPUs, summing to 8.8 min.", "Together these used 2.4 vCPU-hours."]}}